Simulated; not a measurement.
{"formula": "Cu2PdGe", "space_group": "Fmmm", "property": "relaxed structure and formation energy", "method": {"name": "r²SCAN", "program": "dft", "known_error": "On alloys and other crystals with few anions or none in our tests, it missed measured formation enthalpies by 0.05 eV per atom and volumes by 1.5% on average. Its competing phases and elements may have used any of our builds. Put on one zero, their energies agreed within 0.13 meV per atom in nine of ten, but about one magnetic run in fifty ended in another state."}, "notes": ["A learned potential took the relaxation's first steps, and DFT finished it. No distortion of lower symmetry was looked for, except any that an order of spins or orbitals brings, so the crystal may be unstable against one.", "The hull is built from a list of measured and predicted phases of these elements, in the same method. Most of those were relaxed by a learned potential and then loosely by DFT, which in a few left the potential's cell as it was.", "In our tests the cohesive energies of 22 transition metals missed by 0.4 eV per atom on average, and a compound carries its elements' errors in proportion.", "The states at the Fermi level are averaged over about 0.1 eV.", "A label such as Cu1 counts that element's sites, in the structure's order.", "The formation energy is relative to fcc Cu, fcc Pd (ferromagnetic in r²SCAN, unlike the real metal; the moments lower that metal by about 10 meV per Pd atom) and diamond Ge.", "Our list of phases has no other structure of this formula, so none was compared."], "structure": {"cell": {"a": 6.947, "b": 7.697, "c": 7.948}, "sites": [["Cu", "8f", 0.25, 0.25, 0.25], ["Cu", "8i", 0, 0, 0.225], ["Pd", "8g", 0.2917, 0, 0], ["Ge", "8h", 0, 0.2275, 0]], "relaxed_in": "r²SCAN", "before_relaxation": {"source": "a calculated one from the Alexandria database", "space_group": "Fmmm", "cell": {"a": 6.949, "b": 7.812, "c": 8.128}, "sites": [["Cu", "8f", 0.25, 0.25, 0.25], ["Cu", "8i", 0, 0, 0.2255], ["Pd", "8g", 0.2928, 0, 0], ["Ge", "8h", 0, 0.2253, 0]]}}, "values": {"formation_energy_eV_per_atom": -0.123, "energy_above_hull_meV_per_atom": 86, "cohesive_energy_eV_per_atom": 4.07, "band_gap_eV": 0.0, "states_at_fermi_level_per_eV_per_atom": 0.34, "unenhanced_sommerfeld_coefficient_mJ_per_K2_per_mol_of_atoms": 0.8, "density_g_per_cm3": 9.57, "volume_Å3_per_atom": 13.28, "magnetic_order": "none", "dimensions_of_bonding": 3, "is_polar": false, "nearest_neighbours_Å": {"Cu–Ge": 2.5, "Pd–Ge": 2.55, "Cu–Cu": 2.6}, "neighbours": {"Cu1": "4 Cu at 2.60 Å, 4 Ge at 2.64 Å and 4 Pd at 2.78 Å [distorted cuboctahedron]", "Cu2": "4 Ge (2 at 2.50 and 2 at 3.03 Å), 4 Cu at 2.60 Å and 4 Pd (2 at 2.62 and 2 at 2.70 Å) [cuboctahedron]", "Pd": "4 Ge (2 at 2.55 and 2 at 2.68 Å), 8 Cu (2 at 2.62, 2 at 2.70 and 4 at 2.78 Å) and 1 Pd at 2.89 Å", "Ge": "8 Cu (2 at 2.50, 4 at 2.64 and 2 at 3.03 Å) and 4 Pd (2 at 2.55 and 2 at 2.68 Å) [cuboctahedron]"}, "shortest_distances_of_other_pairs_Å": {"Ge–Ge": 3.49}, "lowest_mixture_of_other_formulas": [{"formula": "PdGe", "space_group": "Pnma", "share_of_atoms": 0.5, "formation_energy_eV_per_atom": -0.418, "structure_is_from": "the Materials Project"}, {"formula": "Cu", "share_of_atoms": 0.5}], "energy_above_that_mixture_meV_per_atom": 86}, "notes_on_the_results": {"notes": ["No lower state came from starting with parallel spins."]}, "run_times": {"relaxation_and_ground_state": ["The learned potential PET-MAD, first guess at the structure, which DFT may not use (8 atoms): 13 s on 4 vCPUs (Intel Xeon).", "r²SCAN single point, 5 runs (8 atoms): from 7 s (105 k-points, spin-polarised) to 23 s (784 k-points) on 4 vCPUs (Intel Xeon), summing to 70 s.", "r²SCAN relaxation, 2 runs (8 atoms, 6 steps): 6 s (7×7×7 k-mesh) and 10 s (784 k-points) on 16 vCPUs (Intel Xeon).", "r²SCAN single point with band energies (8 atoms, 432 k-points, bands at 366 k-points): 16 s on 16 vCPUs (Intel Xeon).", "Together these used 14 vCPU-minutes."]}}